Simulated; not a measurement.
{"formula": "Sr2I3Cl", "space_group": "C2/m", "property": "Bader charges", "method": {"name": "r²SCAN+rVV10, with Bader's analysis of the density", "program": "our DFT code", "known_error": "In our tests on over 100 crystals, our DFT code's and VASP's mean charges of an element differed by 0.01 e in the median, and by about 0.3 e at most, in perchlorates, where our DFT code's match a calculation with all the electrons."}, "notes": ["A Bader charge is not an oxidation state: in a salt it's usually smaller, and in an alloy it also counts how the atoms share the space.", "Our own script averages the atoms' charges, and gives any maximum of the density on a bond between two like atoms of a non-metal or metalloid to those atoms.", "The values leave out spin–orbit coupling.", "The remaining notes are on the crystal's structure and ground state.", "The gap of a halide in r²SCAN+rVV10 is typically 25 to 35% too narrow, by our tests.", "With spin–orbit coupling a gap in r²SCAN+rVV10 is usually too narrow, so it needn't be nearer the real one than the gap without."], "values": {"mean_charges_e": {"Sr": 1.57, "I": -0.76, "Cl": -0.85}, "mean_basin_volumes_Å3": {"Sr": 20.1, "I": 53.5, "Cl": 33.2}}, "structure": {"cell": {"a": 18.165, "b": 4.794, "c": 12.17, "beta": 115.81}, "sites": [["Sr", "4i", 0.1072, 0, 0.4308], ["Sr", "4i", 0.3579, 0, 0.1771], ["I", "4i", 0.1556, 0, 0.0149], ["I", "4i", 0.278, 0, 0.3835], ["I", "4i", 0.4467, 0, 0.7714], ["Cl", "4i", 0.0722, 0, 0.6526]], "relaxed_in": "r²SCAN+rVV10", "starting_structure": "a calculated one from the Alexandria database"}, "ground_state": {"method": "r²SCAN+rVV10", "program": "our DFT code", "energy_above_hull_meV_per_atom": 28, "magnetic_order": "none"}, "run_times": {"this_property": ["Our DFT code, r²SCAN+rVV10 single point with Bader charges (12 atoms, 96 k-points): 16 s on 16 vCPUs (AMD EPYC)."]}}